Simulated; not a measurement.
{"subject": "A step of wet etching: the Hf–O bond of Hf(OH)₃–OAl(OH)₂(H₂O), attacked in water by H₂O₂, keeping its O–O bond, with 3 further water molecules", "context": "The cluster is a free molecule that stands for one site of doped or mixed HfO₂, with no lattice to hold it. A metal starts with at most four neighbours here, fewer than it has in many solids, and so may react far more easily than its film. Its levels include its uptake of water, which is taken to be fast, so they aren't like for like with a nonmetal's. It can take up only the case's own few waters, which it shares with any second metal, so it may still have too few. The etchant is met in peroxide baths. Clusters and etchants are crossed systematically, so this needn't be a workable etch, and one step's rate isn't a film's etch rate.", "cluster_smiles": "[OH][Al]([OH])(<-[OH2])[O:2][Hf:1]([OH])([OH])[OH]", "etchant_smiles": "[OH:3]O", "numbered_atoms": "1 is the centre, 2 leaves it, and 3 or an atom like it attacks. Protons on N, O, S and halogens are free to move, so the names are of the starting forms.", "total_charge": 0, "method": {"search": "A learned potential (OrbMol-v2), with a correction for the solvent that we fitted to DFT, searched at random for the complexes, intermediates and saddles, with protons passing directly or by way of the other molecules. It kept only paths on which the named etchant breaks the named bond, though a water may bind the centre too, and which leave the cluster's other bonds whole. So an attack by another of the molecules, on another bond or on a capping group may be faster. It also left out structures with a further bridge to a metal, which can be much lower. Most of that search ran on a quicker network that we taught to copy the potential, which then refined the lowest. A second search tried more of the waters on each metal, and other ways of sharing them and their protons, at the minima and saddles of the likelier paths, and a third did so again at those that then seemed to decide the barrier. DFT converged those that seemed clearly lower, and ωB97M-V chose among them. B3LYP-D4 binds each of a metal's ligands about 10 kJ/mol more weakly than ωB97M-V. That, and its liking for H₃O⁺, were then allowed for in choosing those forms, the paths and the side wells. All structures are closed shells, so no path by way of radicals, or of the solid's own electrons and holes, was searched.", "structures_and_vibrations": "B3LYP-D4 in PySCF, in a C-PCM continuum of water with SMD's radii (but at least 2 Å for metals), then converged the lowest candidates, followed each saddle downhill to both its ends by relaxations in short steps, and gave the vibrations, by differences of its forces. Its basis is def2-SVP on H to F, and def2-TZVP on heavier atoms without the main groups' f functions, with diffuse functions on N, chalcogens and halogens. Every structure, vibration and energy here is from DFT or beyond. ", "energies": "Final energies are single points by PySCF, in the def2-TZVPD basis with density fitting, in SMD's continuum of water at 25 °C, with SMD18's radii for Br and I and at least 2 Å for each metal. Elements past Kr have def2's scalar-relativistic core potentials, and there is no other relativity, no spin–orbit coupling and no counterpoise correction. The second continuum is C-PCM, with 1.2 times the van der Waals radii (1.32 Å for H, and at least 2.4 Å for metals) and no surface tensions. The values in a vacuum are on the same structures. There most ions with two or more negative charges don't bind their last electrons, which only the basis holds in. CCSD(T) is a composite estimate of its basis limit in a vacuum, with ωB97M-V's solvation energy added: Hartree–Fock in quadruple zeta, MP2's correlation extrapolated from triple and quadruple zeta (both by PySCF), and Psi4's DLPNO-CCSD(T) less its local MP2 in triple zeta, with its normal cut-offs, but for a tight one on pairs and looser ones on triples. The bases are jun-cc-pV(n+d)Z for H, B to F and Al to Cl, cc-pwCVnZ for the d block, and aug-cc-pwCVnZ less its highest diffuse shell for the heavier p block, with core potentials from Cu on. The d block's outer cores and the heavier p block's d shells are correlated, and other cores are frozen. On 14 small reactions of ours, the local approximation was 0.014 eV (0.6% of their mean size) from canonical CCSD(T) on average, and at most 0.04 eV (3%), and bound every complex a little too weakly.", "charges_and_bond_orders": "Charges, Wiberg's bond orders (both in intrinsic atomic orbitals) and frontier levels are ωB97M-V's in SMD. Atoms are numbered by their lines in that point's own structure, and angles are in degrees.", "free_energies": "A free energy adds to each method's energy the zero-point and thermal terms of a rigid rotor and harmonic oscillator, with Grimme's free-rotor entropy for soft modes, at 1 mol/L. Each state is the lowest arrangement that was found for it, with no symmetry number or entropy of conformers, so values are for one bond. Changes of conformer and of hydrogen bonds, the moves of protons away from an intermediate's centre or within the reactants' and products' complexes, and a metal's uptake of water are all taken to be fast.", "barriers_and_rates": "The barrier is the largest rise in free energy along the path, from the separate reactants, their complex, or any intermediate that is reached before that rise's top. B3LYP-D4, with estimated thermal terms, judges which minima off the path are so reached. But where such a minimum seemed deep enough to raise the barrier, and its way in lay within about 30 kJ/mol of that top, ωB97M-V at 25 °C settles it for all methods. Every method's barrier is along the path that is lowest by ωB97M-V, which needn't be its own lowest. Rates are Eyring's, with no tunnelling or recrossing. The continuum is that of pure water at 25 °C at every temperature, which is a rough stand-in for a hot or concentrated bath, and its own entropy is counted in the energy. Bringing molecules together costs a gas's entropy here, so a barrier from the separate reactants probably grows too fast with temperature, by roughly 15 kJ/mol in 100 K, and these rates give no reliable activation energy."}, "known_errors": "These calculations missed their check against measurements, in every method. On 31 measured rates of molecules in water, ωB97M-V's barriers are 13 kJ/mol (17%) off on average, which is over a hundredfold in rate. It orders 49 of 53 clearly different pairs of molecules' rates rightly, but its differences are about as far off as the measured ones are large. Against 19 etch rates of Si, Ge and their compounds, each taken as one site's barrier, it's 27 kJ/mol (30%) off, and orders only 16 of 21 clear pairs rightly, so it doesn't predict selectivities. Its 22 activation energies are 30 kJ/mol (51%) too low on average. No molecule tested an oxidation, fluoride's attack on Si, or any bond of Si or Ge but Si–O, and nothing tested HfO₂, ZrO₂, a low-k film or any III–V compound but AlN. For metals, ωB97M-V's barriers are 15 kJ/mol (29%) too low on average for eight exchanges on dissolved Al and Ga. Against nine etch rates of metals' oxides they are 44 (54%) too low, and order only 8 of 14 clear pairs rightly. In our own tests, three new searches in place of the one, with an earlier and less thorough way of following them up, moved 102 barriers by 4 kJ/mol (6%) on average, 13 of them by over 10, and by at most 26. Converging and vibrating the structures again in a triple-zeta basis on every atom moved 21 smaller cases' barriers by 1.2 kJ/mol (1.4%) on average, and by at most 4. The forces leave out the grid's response. Adding it, on a finer grid, moved 34 structures' free energies by 0.3 kJ/mol on average (0.4% of a typical barrier), and by at most 3.", "separate_reactants": {"about": "The zero of every level is the cluster alone at 1 mol/L, and the etchant together with its waters at 1 mol/L, each in the continuum. Its metal has taken up no more water there, so the other levels include any that it then binds.", "cluster": {"centre": "Hf6", "centre's_charge": 1.89, "centre's_neighbours": [{"atoms": "Hf6–O5", "group": "O(Al), which leaves", "length_ang": 1.938, "bond_order": 1.0, "charge": -0.97, "hydrogen_bonds_accepted": 0}, {"atoms": "Hf6–O7", "group": "OH", "length_ang": 2.0, "bond_order": 0.85, "charge": -0.88, "hydrogen_bonds_accepted": 0, "angle_from_the_leaving_atom": 112}, {"atoms": "Hf6–O8", "group": "OH", "length_ang": 2.037, "bond_order": 0.72, "charge": -0.85, "hydrogen_bonds_accepted": 1, "angle_from_the_leaving_atom": 97}, {"atoms": "Hf6–O9", "group": "OH", "length_ang": 1.994, "bond_order": 0.88, "charge": -0.87, "hydrogen_bonds_accepted": 0, "angle_from_the_leaving_atom": 113}], "highest_filled_eV": -10.752, "lowest_empty_eV": 0.445}, "etchant_with_its_waters": {"molecules": "H₂O₂ + 3 H₂O", "highest_filled_eV": -10.452}}, "mechanism": "binding first: the metal takes a new group, beside its waters or in place of one, and the bond breaks afterwards", "lowest_path_found": [{"point": "the reactants' complex", "molecules": "AlHfH₁₁O₉ + H₂O₂ + H₂O", "free_energy_at_25_C_kJ_per_mol": {"ωB97M-V": -81.3, "PBE0-D3(BJ)": -71.2, "r²SCAN-D4": -82.4, "LC-ωPBE-D3(BJ)": -80.3, "ωB97M-V in C-PCM": -109.2}, "energy_without_thermal_terms_by_ωB97M-V_kJ_per_mol": -146.4, "centre": "Hf6", "centre's_charge": 1.75, "centre's_neighbours": [{"atoms": "Hf6–O5", "group": "OH(Al), which leaves", "length_ang": 2.212, "bond_order": 0.41, "charge": -0.86, "hydrogen_bonds_accepted": 0}, {"atoms": "Hf6–O7", "group": "OH", "length_ang": 2.003, "bond_order": 0.86, "charge": -0.86, "hydrogen_bonds_accepted": 0, "angle_from_the_leaving_atom": 92}, {"atoms": "Hf6–O8", "group": "OH₂", "length_ang": 2.267, "bond_order": 0.35, "charge": -0.71, "hydrogen_bonds_accepted": 0, "angle_from_the_leaving_atom": 80}, {"atoms": "Hf6–O9", "group": "OH₂", "length_ang": 2.279, "bond_order": 0.34, "charge": -0.72, "hydrogen_bonds_accepted": 0, "angle_from_the_leaving_atom": 83}, {"atoms": "Hf6–O12", "group": "OH", "length_ang": 2.034, "bond_order": 0.75, "charge": -0.83, "hydrogen_bonds_accepted": 1, "angle_from_the_leaving_atom": 89}, {"atoms": "Hf6–O13", "group": "OH", "length_ang": 2.007, "bond_order": 0.86, "charge": -0.86, "hydrogen_bonds_accepted": 0, "angle_from_the_leaving_atom": 165}]}, {"point": "saddle 1", "what": "Between the two ends of its descents, Hf6–O11 forms.", "unstable_mode_per_cm": "99i", "that_mode_mostly_changes": ["Hf6–O11"], "free_energy_at_25_C_kJ_per_mol": {"ωB97M-V": -51.8, "PBE0-D3(BJ)": -37.5, "r²SCAN-D4": -55.0, "LC-ωPBE-D3(BJ)": -46.2, "ωB97M-V in C-PCM": -74.6}, "energy_without_thermal_terms_by_ωB97M-V_kJ_per_mol": -132.1, "centre": "Hf6", "centre's_charge": 1.75, "centre's_neighbours": [{"atoms": "Hf6–O5", "group": "OH(Al), which leaves", "length_ang": 2.205, "bond_order": 0.41, "charge": -0.86, "hydrogen_bonds_accepted": 0}, {"atoms": "Hf6–O7", "group": "OH", "length_ang": 2.056, "bond_order": 0.71, "charge": -0.84, "hydrogen_bonds_accepted": 1, "angle_from_the_leaving_atom": 88}, {"atoms": "Hf6–O8", "group": "OH", "length_ang": 2.028, "bond_order": 0.82, "charge": -0.87, "hydrogen_bonds_accepted": 0, "angle_from_the_leaving_atom": 101}, {"atoms": "Hf6–O9", "group": "OH₂", "length_ang": 2.316, "bond_order": 0.33, "charge": -0.7, "hydrogen_bonds_accepted": 0, "angle_from_the_leaving_atom": 81}, {"atoms": "Hf6–O11", "group": "OH(O)", "length_ang": 3.028, "bond_order": 0.09, "charge": -0.43, "hydrogen_bonds_accepted": 0, "angle_from_the_leaving_atom": 80}, {"atoms": "Hf6–O12", "group": "OH", "length_ang": 2.003, "bond_order": 0.87, "charge": -0.85, "hydrogen_bonds_accepted": 0, "angle_from_the_leaving_atom": 159}, {"atoms": "Hf6–O13", "group": "OH₂", "length_ang": 2.285, "bond_order": 0.35, "charge": -0.71, "hydrogen_bonds_accepted": 0, "angle_from_the_leaving_atom": 85}]}, {"point": "intermediate 1", "what": "an intermediate with the bond whole, and a new group other than water on the metal", "molecules": "AlHfH₁₁O₁₀ + 2 H₂O", "free_energy_at_25_C_kJ_per_mol": {"ωB97M-V": -66.5, "PBE0-D3(BJ)": -57.1, "r²SCAN-D4": -70.3, "LC-ωPBE-D3(BJ)": -63.9, "ωB97M-V in C-PCM": -91.6}, "energy_without_thermal_terms_by_ωB97M-V_kJ_per_mol": -132.3, "centre": "Hf6", "centre's_charge": 1.75, "centre's_neighbours": [{"atoms": "Hf6–O5", "group": "OH(Al), which leaves", "length_ang": 2.212, "bond_order": 0.41, "charge": -0.86, "hydrogen_bonds_accepted": 0}, {"atoms": "Hf6–O7", "group": "OH", "length_ang": 2.055, "bond_order": 0.7, "charge": -0.86, "hydrogen_bonds_accepted": 1, "angle_from_the_leaving_atom": 88}, {"atoms": "Hf6–O8", "group": "OH", "length_ang": 1.989, "bond_order": 0.89, "charge": -0.85, "hydrogen_bonds_accepted": 0, "angle_from_the_leaving_atom": 93}, {"atoms": "Hf6–O9", "group": "OH₂", "length_ang": 2.213, "bond_order": 0.41, "charge": -0.72, "hydrogen_bonds_accepted": 0, "angle_from_the_leaving_atom": 80}, {"atoms": "Hf6–O11", "group": "OH(O)", "length_ang": 2.444, "bond_order": 0.24, "charge": -0.39, "hydrogen_bonds_accepted": 0, "angle_from_the_leaving_atom": 81}, {"atoms": "Hf6–O12", "group": "OH", "length_ang": 1.983, "bond_order": 0.92, "charge": -0.83, "hydrogen_bonds_accepted": 0, "angle_from_the_leaving_atom": 163}]}, {"point": "saddle 2", "what": "Between the two ends of its descents, H23 moves from O11 to O4.", "unstable_mode_per_cm": "401i", "that_mode_mostly_changes": ["O11–H23", "O4–H23"], "free_energy_at_25_C_kJ_per_mol": {"ωB97M-V": -56.1, "PBE0-D3(BJ)": -46.9, "r²SCAN-D4": -63.1, "LC-ωPBE-D3(BJ)": -55.2, "ωB97M-V in C-PCM": -88.8}, "energy_without_thermal_terms_by_ωB97M-V_kJ_per_mol": -112.1, "centre": "Hf6", "centre's_charge": 1.72, "centre's_neighbours": [{"atoms": "Hf6–O5", "group": "OH(Al), which leaves", "length_ang": 2.223, "bond_order": 0.4, "charge": -0.88, "hydrogen_bonds_accepted": 0}, {"atoms": "Hf6–O7", "group": "OH", "length_ang": 2.044, "bond_order": 0.73, "charge": -0.86, "hydrogen_bonds_accepted": 1, "angle_from_the_leaving_atom": 93}, {"atoms": "Hf6–O8", "group": "OH", "length_ang": 2.042, "bond_order": 0.75, "charge": -0.85, "hydrogen_bonds_accepted": 1, "angle_from_the_leaving_atom": 85}, {"atoms": "Hf6–O9", "group": "OH₂", "length_ang": 2.264, "bond_order": 0.36, "charge": -0.7, "hydrogen_bonds_accepted": 0, "angle_from_the_leaving_atom": 79}, {"atoms": "Hf6–O11", "group": "O(O)", "length_ang": 2.274, "bond_order": 0.38, "charge": -0.47, "hydrogen_bonds_accepted": 1, "angle_from_the_leaving_atom": 82}, {"atoms": "Hf6–O12", "group": "OH", "length_ang": 1.96, "bond_order": 0.98, "charge": -0.8, "hydrogen_bonds_accepted": 0, "angle_from_the_leaving_atom": 168}], "other_changing_bonds": [{"atoms": "O4–H23", "length_ang": 1.155, "bond_order": 0.47}, {"atoms": "O11–H23", "length_ang": 1.269, "bond_order": 0.36}], "other_imaginary_modes_counted_as_real_per_cm": ["46i"]}, {"point": "intermediate 2", "what": "an intermediate with the bond whole, and a new group other than water on the metal", "molecules": "AlHfH₁₁O₁₀ + 2 H₂O", "free_energy_at_25_C_kJ_per_mol": {"ωB97M-V": -89.0, "PBE0-D3(BJ)": -75.5, "r²SCAN-D4": -97.1, "LC-ωPBE-D3(BJ)": -82.2, "ωB97M-V in C-PCM": -116.1}, "energy_without_thermal_terms_by_ωB97M-V_kJ_per_mol": -170.7, "centre": "Hf6", "centre's_charge": 1.72, "centre's_neighbours": [{"atoms": "Hf6–O5", "group": "OH(Al), which leaves", "length_ang": 2.233, "bond_order": 0.39, "charge": -0.87, "hydrogen_bonds_accepted": 0}, {"atoms": "Hf6–O7", "group": "OH₂", "length_ang": 2.257, "bond_order": 0.38, "charge": -0.72, "hydrogen_bonds_accepted": 0, "angle_from_the_leaving_atom": 81}, {"atoms": "Hf6–O8", "group": "OH", "length_ang": 2.053, "bond_order": 0.74, "charge": -0.84, "hydrogen_bonds_accepted": 1, "angle_from_the_leaving_atom": 96}, {"atoms": "Hf6–O9", "group": "OH", "length_ang": 2.007, "bond_order": 0.86, "charge": -0.86, "hydrogen_bonds_accepted": 0, "angle_from_the_leaving_atom": 166}, {"atoms": "Hf6–O10", "group": "OH(O)", "length_ang": 2.233, "bond_order": 0.35, "charge": -0.4, "hydrogen_bonds_accepted": 0, "angle_from_the_leaving_atom": 84}, {"atoms": "Hf6–O11", "group": "O(O)", "length_ang": 2.092, "bond_order": 0.59, "charge": -0.53, "hydrogen_bonds_accepted": 0, "angle_from_the_leaving_atom": 87}, {"atoms": "Hf6–O12", "group": "OH₂", "length_ang": 2.32, "bond_order": 0.32, "charge": -0.71, "hydrogen_bonds_accepted": 0, "angle_from_the_leaving_atom": 82}]}, {"point": "saddle 3", "what": "Between the two ends of its descents, Hf6–O10 goes from 2.25 to 2.07 Å, H22 moves from O14 to O12, H23 moves from O13 to O14 and H27 moves from O10 to O13.", "unstable_mode_per_cm": "763i", "that_mode_mostly_changes": ["O14–H23", "O13–H23"], "free_energy_at_25_C_kJ_per_mol": {"ωB97M-V": -56.2, "PBE0-D3(BJ)": -53.6, "r²SCAN-D4": -79.9, "LC-ωPBE-D3(BJ)": -55.7, "ωB97M-V in C-PCM": -72.7}, "energy_without_thermal_terms_by_ωB97M-V_kJ_per_mol": -121.3, "centre": "Hf6", "centre's_charge": 1.7, "centre's_neighbours": [{"atoms": "Hf6–O5", "group": "OH(Al), which leaves", "length_ang": 2.227, "bond_order": 0.39, "charge": -0.86, "hydrogen_bonds_accepted": 0}, {"atoms": "Hf6–O7", "group": "OH₂", "length_ang": 2.331, "bond_order": 0.32, "charge": -0.71, "hydrogen_bonds_accepted": 0, "angle_from_the_leaving_atom": 81}, {"atoms": "Hf6–O8", "group": "OH₂", "length_ang": 2.31, "bond_order": 0.32, "charge": -0.71, "hydrogen_bonds_accepted": 0, "angle_from_the_leaving_atom": 81}, {"atoms": "Hf6–O9", "group": "OH", "length_ang": 2.016, "bond_order": 0.84, "charge": -0.87, "hydrogen_bonds_accepted": 0, "angle_from_the_leaving_atom": 163}, {"atoms": "Hf6–O10", "group": "O(O)", "length_ang": 2.104, "bond_order": 0.55, "charge": -0.51, "hydrogen_bonds_accepted": 1, "angle_from_the_leaving_atom": 95}, {"atoms": "Hf6–O11", "group": "O(O)", "length_ang": 2.063, "bond_order": 0.64, "charge": -0.56, "hydrogen_bonds_accepted": 0, "angle_from_the_leaving_atom": 91}, {"atoms": "Hf6–O12", "group": "OH", "length_ang": 2.118, "bond_order": 0.59, "charge": -0.85, "hydrogen_bonds_accepted": 1, "angle_from_the_leaving_atom": 88}], "other_changing_bonds": [{"atoms": "O10–H27", "length_ang": 1.435, "bond_order": 0.24}, {"atoms": "O12–H22", "length_ang": 1.461, "bond_order": 0.23}, {"atoms": "O13–H23", "length_ang": 1.186, "bond_order": 0.44}, {"atoms": "O13–H27", "length_ang": 1.062, "bond_order": 0.59}, {"atoms": "O14–H22", "length_ang": 1.054, "bond_order": 0.61}, {"atoms": "O14–H23", "length_ang": 1.235, "bond_order": 0.4}]}, {"point": "intermediate 3", "what": "an intermediate with the bond whole, and a new group other than water on the metal", "molecules": "AlHfH₁₁O₁₀ + 2 H₂O", "free_energy_at_25_C_kJ_per_mol": {"ωB97M-V": -88.6, "PBE0-D3(BJ)": -77.3, "r²SCAN-D4": -100.4, "LC-ωPBE-D3(BJ)": -82.1, "ωB97M-V in C-PCM": -108.5}, "energy_without_thermal_terms_by_ωB97M-V_kJ_per_mol": -170.3, "centre": "Hf6", "centre's_charge": 1.71, "centre's_neighbours": [{"atoms": "Hf6–O5", "group": "OH(Al), which leaves", "length_ang": 2.217, "bond_order": 0.41, "charge": -0.88, "hydrogen_bonds_accepted": 0}, {"atoms": "Hf6–O7", "group": "OH₂", "length_ang": 2.244, "bond_order": 0.38, "charge": -0.7, "hydrogen_bonds_accepted": 0, "angle_from_the_leaving_atom": 86}, {"atoms": "Hf6–O8", "group": "OH₂", "length_ang": 2.271, "bond_order": 0.36, "charge": -0.71, "hydrogen_bonds_accepted": 0, "angle_from_the_leaving_atom": 82}, {"atoms": "Hf6–O9", "group": "OH", "length_ang": 2.012, "bond_order": 0.85, "charge": -0.86, "hydrogen_bonds_accepted": 0, "angle_from_the_leaving_atom": 165}, {"atoms": "Hf6–O10", "group": "O(O)", "length_ang": 2.066, "bond_order": 0.62, "charge": -0.54, "hydrogen_bonds_accepted": 1, "angle_from_the_leaving_atom": 92}, {"atoms": "Hf6–O11", "group": "O(O)", "length_ang": 2.041, "bond_order": 0.7, "charge": -0.55, "hydrogen_bonds_accepted": 0, "angle_from_the_leaving_atom": 97}, {"atoms": "Hf6–O12", "group": "OH₂", "length_ang": 2.315, "bond_order": 0.32, "charge": -0.7, "hydrogen_bonds_accepted": 0, "angle_from_the_leaving_atom": 82}]}, {"point": "saddle 4", "what": "Between the two ends of its descents, Hf6–O5 breaks.", "unstable_mode_per_cm": "76i", "that_mode_mostly_changes": ["O5–Hf6"], "free_energy_at_25_C_kJ_per_mol": {"ωB97M-V": -38.7, "PBE0-D3(BJ)": -37.6, "r²SCAN-D4": -54.8, "LC-ωPBE-D3(BJ)": -34.5, "ωB97M-V in C-PCM": -49.5}, "energy_without_thermal_terms_by_ωB97M-V_kJ_per_mol": -110.0, "centre": "Hf6", "centre's_charge": 1.78, "centre's_neighbours": [{"atoms": "Hf6–O5", "group": "OH(Al), which leaves", "length_ang": 3.254, "bond_order": 0.06, "charge": -0.92, "hydrogen_bonds_accepted": 1}, {"atoms": "Hf6–O7", "group": "OH₂", "length_ang": 2.199, "bond_order": 0.42, "charge": -0.73, "hydrogen_bonds_accepted": 0, "angle_from_the_leaving_atom": 52}, {"atoms": "Hf6–O8", "group": "OH₂", "length_ang": 2.216, "bond_order": 0.4, "charge": -0.72, "hydrogen_bonds_accepted": 0, "angle_from_the_leaving_atom": 80}, {"atoms": "Hf6–O9", "group": "OH", "length_ang": 1.991, "bond_order": 0.89, "charge": -0.85, "hydrogen_bonds_accepted": 0, "angle_from_the_leaving_atom": 80}, {"atoms": "Hf6–O10", "group": "O(O)", "length_ang": 2.022, "bond_order": 0.73, "charge": -0.54, "hydrogen_bonds_accepted": 0, "angle_from_the_leaving_atom": 174}, {"atoms": "Hf6–O11", "group": "O(O)", "length_ang": 2.048, "bond_order": 0.66, "charge": -0.52, "hydrogen_bonds_accepted": 1, "angle_from_the_leaving_atom": 140}, {"atoms": "Hf6–O12", "group": "OH₂", "length_ang": 2.225, "bond_order": 0.39, "charge": -0.72, "hydrogen_bonds_accepted": 0, "angle_from_the_leaving_atom": 82}]}, {"point": "the products' complex", "molecules": "HfH₉O₇⁺ + AlH₄O₄⁻ + H₂O", "free_energy_at_25_C_kJ_per_mol": {"ωB97M-V": -76.5, "PBE0-D3(BJ)": -66.9, "r²SCAN-D4": -90.4, "LC-ωPBE-D3(BJ)": -71.4, "ωB97M-V in C-PCM": -90.8}, "energy_without_thermal_terms_by_ωB97M-V_kJ_per_mol": -154.6, "centre": "Hf6", "centre's_charge": 1.7, "centre's_neighbours": [{"atoms": "Hf6–O5", "group": "OH(Al), which leaves", "length_ang": 6.327, "bond_order": 0, "charge": -0.99, "hydrogen_bonds_accepted": 0}, {"atoms": "Hf6–O7", "group": "OH₂", "length_ang": 2.256, "bond_order": 0.37, "charge": -0.71, "hydrogen_bonds_accepted": 0}, {"atoms": "Hf6–O8", "group": "OH₂", "length_ang": 2.263, "bond_order": 0.36, "charge": -0.72, "hydrogen_bonds_accepted": 0}, {"atoms": "Hf6–O9", "group": "OH", "length_ang": 2.026, "bond_order": 0.8, "charge": -0.89, "hydrogen_bonds_accepted": 0}, {"atoms": "Hf6–O10", "group": "O(O)", "length_ang": 2.041, "bond_order": 0.69, "charge": -0.56, "hydrogen_bonds_accepted": 0}, {"atoms": "Hf6–O11", "group": "O(O)", "length_ang": 2.04, "bond_order": 0.69, "charge": -0.57, "hydrogen_bonds_accepted": 0}, {"atoms": "Hf6–O12", "group": "OH₂", "length_ang": 2.219, "bond_order": 0.41, "charge": -0.7, "hydrogen_bonds_accepted": 0}, {"atoms": "Hf6–O14", "group": "OH₂", "length_ang": 2.291, "bond_order": 0.33, "charge": -0.71, "hydrogen_bonds_accepted": 0}]}], "barrier": {"at_25_C_kJ_per_mol": {"ωB97M-V": 50.4, "PBE0-D3(BJ)": 39.7, "r²SCAN-D4": 45.6, "LC-ωPBE-D3(BJ)": 47.7, "ωB97M-V in C-PCM": 66.7}, "range_over_the_methods_kJ_per_mol": 27.0, "that_range_as_percent_of_ωB97M-V's_barrier": 54, "by_ωB97M-V_it_runs": "from intermediate 2 to saddle 4", "its_parts_by_ωB97M-V_kJ_per_mol": {"energy_in_a_vacuum": 74.0, "the_continuum": -13.3, "zero_point_energy": -7.8, "thermal_enthalpy": -0.3, "minus_T_times_entropy": -2.2}, "the_same_rise_by_the_structures'_B3LYP-D4_kJ_per_mol": 36.8}, "rates": [{"celsius": 25, "barrier_by_ωB97M-V_kJ_per_mol": 50.4, "log10_of_the_rate_per_second_with_1_mol_per_L_of_etchant": {"ωB97M-V": 4.0, "PBE0-D3(BJ)": 5.8, "r²SCAN-D4": 4.8, "LC-ωPBE-D3(BJ)": 4.4, "ωB97M-V in C-PCM": 1.1}}, {"celsius": 80, "barrier_by_ωB97M-V_kJ_per_mol": 50.4, "log10_of_the_rate_per_second_with_1_mol_per_L_of_etchant": {"ωB97M-V": 5.4, "PBE0-D3(BJ)": 7.0, "r²SCAN-D4": 6.1, "LC-ωPBE-D3(BJ)": 5.8, "ωB97M-V in C-PCM": 3.0}}], "another_path": {"mechanism": "binding first: the metal takes a new group, beside its waters or in place of one, and the bond breaks afterwards", "points": ["the reactants' complex", "saddle 1", "intermediate 1", "saddle 2", "intermediate 2", {"point": "saddle 5", "what": "Between the two ends of its descents, Hf6–O5 breaks.", "unstable_mode_per_cm": "95i", "that_mode_mostly_changes": ["O5–Hf6"], "free_energy_at_25_C_kJ_per_mol": {"ωB97M-V": -36.4, "PBE0-D3(BJ)": -19.9, "r²SCAN-D4": -45.1, "LC-ωPBE-D3(BJ)": -26.6, "ωB97M-V in C-PCM": -61.3}, "energy_without_thermal_terms_by_ωB97M-V_kJ_per_mol": -116.8, "centre": "Hf6", "centre's_charge": 1.73, "centre's_neighbours": [{"atoms": "Hf6–O5", "group": "OH(Al), which leaves", "length_ang": 2.977, "bond_order": 0.1, "charge": -0.91, "hydrogen_bonds_accepted": 1}, {"atoms": "Hf6–O7", "group": "OH₂", "length_ang": 2.343, "bond_order": 0.31, "charge": -0.73, "hydrogen_bonds_accepted": 0, "angle_from_the_leaving_atom": 55}, {"atoms": "Hf6–O8", "group": "OH", "length_ang": 2.045, "bond_order": 0.75, "charge": -0.91, "hydrogen_bonds_accepted": 0, "angle_from_the_leaving_atom": 93}, {"atoms": "Hf6–O9", "group": "OH", "length_ang": 2.025, "bond_order": 0.82, "charge": -0.87, "hydrogen_bonds_accepted": 0, "angle_from_the_leaving_atom": 159}, {"atoms": "Hf6–O10", "group": "OH(O)", "length_ang": 2.244, "bond_order": 0.34, "charge": -0.41, "hydrogen_bonds_accepted": 0, "angle_from_the_leaving_atom": 75}, {"atoms": "Hf6–O11", "group": "O(O)", "length_ang": 2.075, "bond_order": 0.62, "charge": -0.52, "hydrogen_bonds_accepted": 0, "angle_from_the_leaving_atom": 73}, {"atoms": "Hf6–O12", "group": "OH₂", "length_ang": 2.257, "bond_order": 0.38, "charge": -0.73, "hydrogen_bonds_accepted": 0, "angle_from_the_leaving_atom": 78}, {"atoms": "Hf6–O13", "group": "OH₂", "length_ang": 2.351, "bond_order": 0.31, "charge": -0.71, "hydrogen_bonds_accepted": 0, "angle_from_the_leaving_atom": 125}]}, "the products' complex"], "barrier_at_25_C_kJ_per_mol": {"ωB97M-V": 52.6, "PBE0-D3(BJ)": 57.5, "r²SCAN-D4": 55.3, "LC-ωPBE-D3(BJ)": 55.6, "ωB97M-V in C-PCM": 54.9}}, "net_reaction": {"about": "That bond's reaction with the neutral reagent, between separate molecules in the continuum with no explicit water, each at 1 mol/L but for water, which is pure. Against eight measured equilibria, ωB97M-V's net reactions are 28 kJ/mol (109%) too favourable for the four in which HF replaces a borate's OH, and 6 (47%) off on average for the rest.", "smiles": "OO + [OH][Al]([OH])(<-[OH2])[O][Hf]([OH])([OH])[OH] >> O[O][Hf]([OH])([OH])[OH] + [OH][Al]([OH])([OH])<-[OH2]", "free_energy_at_25_C_kJ_per_mol": {"ωB97M-V": 10.3, "PBE0-D3(BJ)": 17.6, "r²SCAN-D4": 9.5, "LC-ωPBE-D3(BJ)": 16.6, "CCSD(T)": 9.6, "ωB97M-V in C-PCM": 12.5}, "energy_without_thermal_terms_by_ωB97M-V_kJ_per_mol": 26.8}, "starts_in_the_search": 7367, "series": ["Hf(OH)₃ bound to a metal through O, in which what changes is the group that leaves", "Hf(OH)₃–OAl(OH)₂(H₂O) with each etchant"], "structures_ang": {"the separate cluster": ["O 2.698 0.356 -1.581", "Al 1.727 -0.053 -0.193", "O 2.852 -0.376 1.098", "O 0.810 -1.656 -0.574", "O 0.384 1.002 0.155", "Hf -1.538 0.841 0.334", "O -2.172 1.316 2.171", "O -1.667 -1.161 -0.019", "O -2.551 1.941 -0.985", "H 2.243 0.613 -2.394", "H 2.494 -0.584 1.971", "H 1.171 -2.514 -0.299", "H -0.192 -1.636 -0.383", "H -1.669 1.182 2.987", "H -2.398 -1.590 -0.488", "H -2.192 2.319 -1.800"], "the reactants' complex": ["O -1.282 1.652 -1.067", "Al -1.550 0.993 0.549", "O -3.183 0.345 0.598", "O -1.131 2.139 1.813", "O -0.308 -0.299 0.748", "Hf 1.295 -1.194 -0.486", "O 1.578 -2.669 0.838", "O 2.538 0.219 0.777", "O 1.008 0.692 -1.732", "O -3.389 -1.516 -1.299", "O -2.596 -2.588 -0.741", "O -0.142 -2.090 -1.613", "O 2.924 -1.511 -1.615", "O 1.538 2.390 1.856", "H -1.953 1.477 -1.742", "H -3.540 0.041 1.443", "H -1.639 2.958 1.887", "H 3.421 0.453 0.451", "H 2.186 -2.696 1.588", "H 2.149 1.049 1.202", "H 1.693 1.373 -1.652", "H -0.301 -0.704 1.630", "H -1.674 -2.390 -1.086", "H 1.825 2.500 2.775", "H -0.021 -2.330 -2.542", "H 3.256 -0.963 -2.338", "H 0.114 1.148 -1.556", "H -3.357 -0.823 -0.575", "H 0.541 2.344 1.890"], "saddle 1": ["O 3.029 -0.187 -1.920", "Al 1.312 -0.126 -1.639", "O 0.963 3.307 -0.021", "O 0.336 -1.329 -2.482", "O 1.093 -0.309 0.143", "Hf -0.663 -0.320 1.478", "O -0.547 -2.372 1.486", "O 0.219 -0.317 3.304", "O -1.504 1.020 -0.213", "O -1.825 -3.046 -0.657", "O -1.836 -1.641 -0.981", "O -2.591 -0.310 2.023", "O -0.083 1.845 1.918", "O 0.496 1.431 -1.897", "H 3.349 -0.282 -2.826", "H 1.916 3.430 0.106", "H 0.730 -2.196 -2.651", "H 0.297 1.715 -2.800", "H 0.323 2.422 1.200", "H 0.239 -1.171 3.761", "H -2.244 0.585 -0.667", "H -1.323 -3.002 0.216", "H -1.042 -1.548 -1.592", "H -3.364 -0.049 1.506", "H -0.848 1.268 -0.929", "H 0.878 2.677 -0.784", "H 0.497 1.914 2.693", "H 1.882 -0.610 0.620", "H 0.312 -2.802 1.603"], "intermediate 1": ["O 1.750 1.920 0.489", "Al 2.205 0.297 -0.027", "O 1.369 0.095 -1.585", "O 3.917 0.013 -0.006", "O 1.298 -0.799 1.101", "Hf -0.869 -0.964 1.513", "O -0.742 -2.954 1.015", "O -0.596 -1.002 3.483", "O -0.721 1.209 1.119", "O -0.991 -2.250 -1.489", "O -0.941 -0.920 -0.930", "O -2.842 -0.818 1.382", "O -0.025 2.242 -2.547", "O -2.138 2.272 -0.839", "H 2.215 2.301 1.247", "H 1.821 -0.385 -2.293", "H 4.252 -0.866 -0.226", "H -2.820 1.665 -1.165", "H 0.048 -3.465 1.247", "H -1.273 -1.067 4.171", "H 0.188 1.602 0.947", "H -0.864 -2.787 -0.651", "H -0.056 -0.556 -1.270", "H -3.501 -0.594 0.714", "H -1.325 1.597 0.414", "H 0.517 1.473 -2.238", "H -0.240 2.046 -3.472", "H 1.790 -1.568 1.430", "H -1.427 2.261 -1.533"], "saddle 2": ["O 2.734 -0.554 -1.999", "Al 1.297 0.079 -1.269", "O 1.303 1.840 -1.168", "O -0.245 -0.489 -2.012", "O 0.980 -0.406 0.424", "Hf -0.793 0.010 1.698", "O -1.218 -1.976 1.937", "O 0.575 0.243 3.196", "O -0.497 2.031 0.723", "O -2.635 -1.600 -0.290", "O -1.900 -0.348 -0.256", "O -2.378 0.732 2.597", "O -1.117 0.568 -4.329", "O 2.883 -0.830 2.339", "H 2.784 -1.501 -2.189", "H 1.245 2.370 -1.975", "H -0.551 -0.101 -2.874", "H 2.122 -0.468 2.864", "H -0.507 -2.631 1.889", "H 0.328 0.475 4.102", "H -1.280 2.554 0.493", "H -2.234 -2.066 0.490", "H -1.091 -0.434 -1.229", "H -3.109 1.288 2.881", "H 0.162 2.107 -0.042", "H -0.842 0.051 -5.103", "H -0.752 1.454 -4.487", "H 1.767 -0.644 0.976", "H 2.966 -1.755 2.615"], "intermediate 2": ["O -0.749 2.525 0.226", "Al 0.700 2.169 -0.735", "O 0.391 1.964 -2.465", "O 1.990 3.244 -0.285", "O 0.953 0.440 -0.293", "Hf -0.377 -1.311 -0.679", "O -0.426 -1.300 1.577", "O 1.033 -2.753 -0.296", "O -1.935 -2.553 -0.920", "O -0.698 -0.353 -2.671", "O 0.399 -1.334 -2.622", "O -2.026 0.227 -0.129", "O 1.742 -2.780 2.262", "O -0.630 1.163 2.620", "H -1.169 3.395 0.198", "H 0.013 2.688 -2.982", "H 2.788 3.266 -0.830", "H -0.491 -0.397 2.005", "H 0.315 -1.785 2.023", "H 1.577 -3.094 -1.019", "H 1.547 -3.632 2.680", "H -2.746 0.273 -0.776", "H 0.164 1.417 3.113", "H -1.699 1.164 -0.001", "H -0.251 0.573 -2.709", "H 1.621 -2.929 1.283", "H -0.642 1.752 1.825", "H 1.482 0.292 0.506", "H -2.876 -2.333 -0.904"], "saddle 3": ["O 0.453 2.264 2.242", "Al 0.381 2.350 0.477", "O -1.290 2.715 0.026", "O 1.498 3.405 -0.341", "O 0.631 0.611 0.064", "Hf -0.530 -1.206 0.622", "O -2.290 0.312 0.448", "O -0.469 -0.152 2.676", "O -1.907 -2.448 1.413", "O 0.967 -2.571 0.054", "O 1.153 -2.073 1.441", "O -1.050 -1.414 -1.420", "O 2.565 -1.494 -1.521", "O 0.792 -0.940 -3.060", "H 0.115 3.004 2.764", "H -1.462 3.048 -0.866", "H 2.441 3.327 -0.145", "H -2.852 0.356 1.237", "H -2.018 1.262 0.249", "H -0.140 0.802 2.633", "H 1.413 0.386 -0.463", "H -0.027 -1.143 -2.426", "H 1.760 -1.232 -2.352", "H -1.857 -0.936 -1.661", "H 3.210 -2.131 -1.869", "H -1.328 -0.121 3.126", "H 1.966 -1.991 -0.797", "H 0.738 -1.561 -3.803", "H -2.860 -2.428 1.252"], "intermediate 3": ["O -0.675 2.317 0.701", "Al 0.682 1.841 -0.339", "O 0.136 1.765 -2.024", "O 2.103 2.799 -0.044", "O 0.839 0.117 0.159", "Hf -0.604 -1.546 -0.095", "O -0.902 -1.398 2.125", "O -0.701 -0.708 -2.203", "O -2.244 -2.656 -0.450", "O 0.830 -2.770 -0.940", "O 0.636 -3.048 0.515", "O -2.135 0.170 0.168", "O 3.071 -1.302 -0.590", "O -0.850 1.047 3.085", "H -1.058 3.201 0.622", "H 0.694 2.129 -2.724", "H 2.821 2.774 -0.691", "H -0.302 -1.945 2.657", "H -0.878 -0.470 2.527", "H -0.368 0.248 -2.261", "H 1.734 -0.261 -0.030", "H -2.732 0.299 -0.585", "H -0.737 1.603 2.270", "H -1.747 1.068 0.379", "H 2.352 -1.936 -0.853", "H -0.215 -1.216 -2.872", "H 3.433 -0.968 -1.424", "H -0.055 1.205 3.617", "H -3.128 -2.358 -0.700"], "saddle 4": ["O -1.686 0.934 1.446", "Al -2.428 -0.601 0.951", "O -3.692 -1.018 2.087", "O -3.008 -0.367 -0.716", "O -1.100 -1.769 0.833", "Hf 0.809 -0.399 -1.417", "O 1.372 -1.077 0.598", "O 0.079 1.408 -0.361", "O 0.808 -2.280 -2.070", "O 1.853 0.612 -2.823", "O 2.724 0.292 -1.640", "O -1.148 -0.054 -2.417", "O 2.606 2.391 0.093", "O 2.344 0.750 2.258", "H -1.342 0.999 2.347", "H -4.158 -1.856 1.965", "H -3.785 0.193 -0.856", "H 1.738 -0.418 1.259", "H 0.484 -1.414 0.934", "H -0.584 1.296 0.407", "H -1.289 -2.678 0.564", "H -1.328 -0.619 -3.185", "H 3.189 0.495 2.658", "H -1.953 -0.159 -1.771", "H 2.822 1.735 -0.621", "H 0.832 1.967 -0.059", "H 3.066 3.214 -0.125", "H 2.567 1.443 1.592", "H 0.205 -3.021 -1.928"], "the products' complex": ["O -1.635 0.929 -1.944", "Al -2.199 1.320 -0.303", "O -2.061 -0.097 0.773", "O -0.950 2.400 0.338", "O -3.850 1.889 -0.235", "Hf 1.892 -0.757 -0.487", "O 1.787 -1.641 1.585", "O 1.207 1.052 0.687", "O 2.134 -2.523 -1.450", "O 3.828 -0.422 0.064", "O 3.515 0.210 -1.257", "O 0.856 0.331 -2.121", "O -0.317 -0.646 2.833", "O -0.232 -1.603 -0.334", "H -2.193 0.372 -2.504", "H -2.871 -0.599 0.937", "H -0.777 3.224 -0.138", "H 0.985 -1.324 2.108", "H 2.562 -1.487 2.149", "H 1.294 0.993 1.651", "H -4.150 2.513 -0.909", "H 1.306 1.094 -2.513", "H -0.970 -1.062 0.088", "H -0.145 0.555 -2.070", "H -0.985 -0.403 2.142", "H 0.368 1.609 0.516", "H -0.782 -1.237 3.445", "H -0.589 -1.956 -1.163", "H 2.970 -2.736 -1.886"], "saddle 5": ["O -0.668 2.481 0.409", "Al 0.995 2.625 -0.178", "O 1.104 2.456 -1.946", "O 1.708 4.099 0.435", "O 1.691 1.096 0.391", "Hf 0.250 -1.326 -0.572", "O 0.572 -0.772 1.682", "O 1.784 -2.582 -0.067", "O -0.814 -2.527 -1.806", "O 0.326 0.065 -2.331", "O 1.529 -0.752 -2.102", "O -1.459 0.059 -0.068", "O -0.987 -2.778 0.801", "O -2.747 -1.124 2.075", "H -1.295 3.188 0.210", "H 0.693 3.119 -2.517", "H 2.548 4.391 0.058", "H 1.171 -1.391 2.128", "H 1.107 0.053 1.486", "H 2.430 -2.806 -0.751", "H -1.660 -2.315 1.358", "H -1.214 1.029 0.106", "H -2.540 -0.815 2.971", "H -1.996 -0.232 0.705", "H 0.640 1.044 -2.210", "H -1.482 -3.403 0.247", "H -3.702 -1.298 2.074", "H 2.609 0.900 0.160", "H -0.591 -2.484 -2.747"]}, "run_times": ["search by a learned potential (OrbMol-v2) plus a model of solvation (29 atoms): 833 s on 32 vCPUs (AMD EPYC).", "convergence of saddles, with the descents to their ends, by B3LYP-D4 in C-PCM water, in PySCF, 10 runs (29 atoms): 567 to 3,249 s each on 16 vCPUs (AMD EPYC, Intel Xeon).", "relaxation of the lowest candidates by B3LYP-D4 in C-PCM water, in PySCF, 8 runs (29 atoms): 99 to 781 s each on 16 vCPUs (AMD EPYC, Intel Xeon).", "search by a learned potential (OrbMol-v2) plus a model of solvation, 5 runs (13 to 29 atoms): 121 to 2,616 s each on 16 vCPUs (AMD EPYC, Intel Xeon).", "vibrations by B3LYP-D4 in C-PCM water, in PySCF, 10 runs (29 atoms): 696 to 1,499 s each on 32 vCPUs (AMD EPYC, Intel Xeon).", "def2-TZVPD single points in PySCF, in four functionals in SMD water, and in ωB97M-V also in C-PCM and a vacuum, 17 runs (29 atoms): 790 to 1,131 s each on 8 vCPUs (AMD EPYC, Intel Xeon).", "relaxation of the lowest candidates by B3LYP-D4 in C-PCM water, in PySCF (16 atoms): 334 s on 8 vCPUs (AMD EPYC).", "vibrations by B3LYP-D4 in C-PCM water, in PySCF (16 atoms): 276 s on 16 vCPUs (Intel Xeon).", "relaxation of the lowest candidates by B3LYP-D4 in C-PCM water, in PySCF, 4 runs (4 to 13 atoms): 19 to 188 s each on 4 vCPUs (AMD EPYC).", "vibrations by B3LYP-D4 in C-PCM water, in PySCF, 4 runs (4 to 13 atoms): 13 to 196 s each on 4 vCPUs (AMD EPYC, Intel Xeon).", "search by a learned potential (OrbMol-v2) plus a model of solvation, 3 runs (4 to 10 atoms): 60 to 349 s each on 4 vCPUs (AMD EPYC).", "def2-TZVPD single points in PySCF, in four functionals in SMD water, and in ωB97M-V also in C-PCM and a vacuum, 5 runs (4 to 16 atoms): 22 to 595 s each on 4 vCPUs (AMD EPYC, Intel Xeon)."]}